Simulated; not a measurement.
{"material": "Zr₂Rh on AlGaN₂(000-1)", "family": "contacts to nitride semiconductors", "design": {"semiconductor": "AlGaN2", "face": "(000-1)", "contact": "Zr2Rh"}, "name": "Zr₂Rh on AlGaN₂(000-1)", "semiconductor": "AlGaN2", "semiconductor_face": "(000-1)", "contact": "Zr2Rh", "contact_structure": "relaxed from COD 1524522", "contact_space_group": "I4/mcm", "spin": "none, so any magnetic order is left out", "terminating_element": null, "segregated_element": null, "method": "Periodic cells of alternating semiconductor and contact, each with two interfaces and its own orientation of the contact, which takes the strain. The learned potential PET-MAD chose each cell's endings and arrangement. Our DFT code then relaxed all but the semiconductor's middle in r²SCAN (PAW, 480 eV). A barrier joins r²SCAN's Fermi level to the bulk's HSE06 band edges through the electrostatic potential in that middle, with spin–orbit coupling in the valence edge. It is the named face's, and the interface energy is the mean of that face's and the opposite one's. The interface energy is against the bulk semiconductor and the strained contact, whose strain energy is the learned potential's, at the chemical potentials given, which are in the middle of any range that is left free, and against the pure element for any added atoms. That with no reservoir has each cell at the potentials that favour it least, of those that the two crystals allow with the difference between the two mixed elements held as given. A relaxation has settled once its forces are under 0.12 eV/Å and the next step promises under 0.03 eV, or once they are under 0.35 eV/Å and two steps have gained under 0.03 eV.", "check_against_measurements": {"summary": "This method failed its comparison with measurements on such contacts. Against published electron barriers of 13 contacts on GaN and AlN, it was 1.16 eV off (root mean square), though studies of n-type and p-type layers differ by more than that among themselves. Within one study, the difference between two contacts was 1.00 eV off, which is worse than the 0.42 eV of predicting none. AlGaN₂, BN, most compounds and interface energies are unchecked. That comparison came before the search was made to favour stoichiometric faces, and a rerun of most of its cases was still worse than predicting none. The calculated gaps of GaN and AlN are 3.15 and 5.61 eV, against a measured 3.43 (Liu et al., MRS Proceedings) and 6.02 (Physical Review B 82, 075208, 2010). So these values are this method's, and aren't known to be a real contact's.", "properties": {}}, "notes": ["across this face the ordered alloy is a stack of pure planes, and each face is tried with only three of its four endings, so which parent compound's layer the contact meets, and a surplus of up to a plane, needn't be a preference", "on this polar face the barrier is rough, as the potential's slope in the semiconductor's middle is followed in a straight line to the face", "every interface is clean and at 0 K; the search lets the outer 3 to 4 Å of each crystal mix, which for a reactive metal can take up most or all of the contact, as that may be only 11 Å thick", "the search is short and can miss the lowest arrangement, and the barriers have no image lowering or band bending", "the k-mesh is shifted to leave out the zone's centre, so states at a band's very edge aren't sampled; a negative barrier means that the Fermi level lies in the band, and its size is rough", "VASP supplied the band edges' small steps from the k-mesh to the true extrema, and the spin–orbit shift", "the two mixed elements' chemical potentials differ as the energies of formation of AlN and GaN do, or as nearly as the contact allows", "in choosing the cells, any more or less N than a stoichiometric face has was priced at whichever end of the semiconductor's range of chemical potentials favours it least", "AlGaN₂ is an ordered crystal, which stands for the alloy with equal parts", "the search could add or remove outer atoms, so the element that meets the contact needn't be the one that usually ends this face"], "caution": "Some of these results are doubtful; see the notes after them.", "electron_barrier_eV": 2.33, "hole_barrier_eV": 1.85, "hse06_band_gap_eV": 4.18, "interface_energy_J_per_m2": -1.18, "interface_energy_with_no_reservoir_J_per_m2": -0.16, "values_are": "means over the cells", "cells_without_a_result": 0, "barrier_standard_error_eV": 0.27, "barrier_standard_error_is": "from the 0.27 eV by which such a contact's cells usually scatter", "chemical_potentials_against_the_elements_eV": {"Al": -2.6, "Ga": -0.65, "N": -0.65, "Zr": -0.44, "Rh": -0.89}, "cells": [{"contact_face": "(100)", "contact_strains_percent": [-3.1, -3.7], "area_angstrom2": 34.3, "formula": "Al16Ga17N37Rh8Zr20", "electron_barrier_eV": 2.33, "hole_barrier_eV": 1.85, "interface_energy_J_per_m2": -1.18, "rough_electron_barrier_at_the_opposite_face_eV": 1.74, "k_mesh": [6, 4, 1], "largest_force_eV_per_angstrom": 0.119, "relaxation_settled": true, "thickest_mixed_layer_angstrom": 1.8, "contact_atoms": 28, "contact_atoms_over_3.6_angstrom_from_the_semiconductors": 14, "structure_from_the_learned_potential": {"lattice_angstrom": [[4.718, 2.724, 0.0], [-3.145, 5.448, 0.0], [-0.17, -2.354, 38.305]], "species": ["Rh", "Rh", "Zr", "Zr", "Zr", "N", "Zr", "N", "N", "N", "Zr", "Zr", "Ga", "N", "N", "Ga", "N", "N", "Ga", "Ga", "Al", "Al", "Al", "Al", "N", "N", "N", "N", "Ga", "Ga", "Ga", "Ga", "N", "N", "N", "N", "Al", "Al", "Al", "Al", "N", "N", "N", "N", "Ga", "Ga", "Ga", "Ga", "N", "N", "N", "N", "Al", "Al", "Al", "Al", "N", "N", "N", "N", "Ga", "Ga", "Ga", "Ga", "N", "N", "N", "N", "Al", "Al", "Al", "Al", "N", "N", "N", "N", "Ga", "Zr", "Zr", "N", "Rh", "Rh", "Zr", "Zr", "Zr", "Zr", "Rh", "Rh", "Zr", "Zr", "Zr", "Zr", "Rh", "Rh", "Zr", "Zr", "Zr", "Zr"], "cartesian_positions_angstrom": [[-0.887, 4.217, -13.826], [1.465, 5.666, -13.932], [1.536, 3.161, -12.999], [0.104, 0.246, -13.024], [-1.372, 2.66, -11.118], [3.219, 2.907, -11.505], [-0.073, 6.003, -11.453], [0.734, 1.741, -11.472], [-1.628, 4.633, -11.748], [1.546, 5.873, -9.911], [1.588, 2.974, -9.948], [0.192, -0.06, -10.081], [1.55, 6.164, -7.918], [1.552, 2.828, -7.369], [-3.066, 5.355, -7.379], [3.268, 3.686, -7.935], [-0.037, 5.444, -7.211], [3.138, 5.427, -7.174], [-1.485, 6.418, -7.969], [-0.201, 3.696, -8.047], [-1.566, 2.718, -5.314], [-0.009, 5.45, -5.337], [0.018, -0.022, -5.41], [1.563, 2.75, -5.424], [1.572, 6.356, -4.806], [-1.588, 6.376, -4.842], [3.156, 3.608, -4.838], [0.006, 3.635, -4.799], [1.573, 6.356, -2.846], [-1.573, 6.356, -2.846], [3.145, 3.632, -2.846], [0.0, 3.632, -2.846], [-1.573, 2.724, -2.178], [0.0, 5.448, -2.178], [0.0, 0.0, -2.178], [1.573, 2.724, -2.178], [-1.573, 2.724, -0.286], [0.0, 5.448, -0.286], [0.0, 0.0, -0.286], [1.573, 2.724, -0.286], [1.573, 6.356, 0.286], [-1.573, 6.356, 0.286], [3.145, 3.632, 0.286], [0.0, 3.632, 0.286], [1.573, 6.356, 2.252], [-1.573, 6.356, 2.252], [3.145, 3.632, 2.252], [0.0, 3.632, 2.252], [-1.573, 2.724, 2.919], [0.0, 5.448, 2.919], [0.0, 0.0, 2.919], [1.573, 2.724, 2.919], [-1.573, 2.724, 4.808], [0.004, 5.449, 4.813], [0.002, -0.001, 4.814], [1.573, 2.726, 4.808], [1.576, 6.354, 5.395], [-1.571, 6.359, 5.387], [3.144, 3.633, 5.387], [-0.001, 3.629, 5.39], [3.145, 3.639, 7.341], [-0.008, 3.63, 7.347], [1.576, 0.914, 7.342], [1.578, 6.348, 7.36], [-0.003, 0.008, 7.99], [-0.006, 5.441, 8.009], [-1.564, 2.714, 8.041], [1.573, 2.736, 8.03], [1.589, 8.117, 9.862], [0.05, 5.482, 9.894], [1.561, 2.743, 9.904], [3.098, 5.455, 9.94], [1.57, 6.369, 10.452], [1.576, 0.907, 10.416], [-0.015, 3.648, 10.548], [3.16, 3.607, 10.558], [1.464, 0.962, 12.364], [-0.194, 3.776, 12.657], [3.34, 3.123, 12.636], [-1.162, 2.231, 13.619], [-2.475, 4.724, 14.169], [-0.059, 6.079, 14.265], [0.664, 1.807, 14.927], [2.081, 4.824, 15.113], [3.621, 2.177, 16.435], [-0.862, 4.546, 16.429], [-0.995, 1.962, 17.363], [1.347, 3.295, 17.363], [1.503, 5.778, 18.631], [1.196, 0.862, 18.632], [-0.336, 3.512, 19.805], [3.024, 3.141, 19.803], [-0.214, 6.047, 20.828], [-2.577, 4.702, 20.83], [0.682, 1.76, 22.05], [2.027, 4.914, 22.031], [3.55, 2.275, 23.075], [-0.839, 4.4, 23.122]]}, "structure_relaxed_in_r2scan": {"lattice_angstrom": [[4.718, 2.724, 0.0], [-3.145, 5.448, 0.0], [-0.048, -2.33, 38.268]], "species": ["Rh", "Rh", "Zr", "Zr", "Zr", "N", "Zr", "N", "N", "N", "Zr", "Zr", "Ga", "N", "N", "Ga", "N", "N", "Ga", "Ga", "Al", "Al", "Al", "Al", "N", "N", "N", "N", "Ga", "Ga", "Ga", "Ga", "N", "N", "N", "N", "Al", "Al", "Al", "Al", "N", "N", "N", "N", "Ga", "Ga", "Ga", "Ga", "N", "N", "N", "N", "Al", "Al", "Al", "Al", "N", "N", "N", "N", "Ga", "Ga", "Ga", "Ga", "N", "N", "N", "N", "Al", "Al", "Al", "Al", "N", "N", "N", "N", "Ga", "Zr", "Zr", "N", "Rh", "Rh", "Zr", "Zr", "Zr", "Zr", "Rh", "Rh", "Zr", "Zr", "Zr", "Zr", "Rh", "Rh", "Zr", "Zr", "Zr", "Zr"], "cartesian_positions_angstrom": [[-0.917, 4.193, -13.93], [1.398, 5.728, -13.976], [1.544, 3.188, -12.968], [0.125, 0.259, -13.035], [-1.335, 2.722, -11.125], [3.215, 2.958, -11.487], [-0.044, 5.94, -11.486], [0.771, 1.728, -11.453], [-1.631, 4.656, -11.759], [1.628, 5.896, -9.908], [1.59, 3.045, -9.977], [0.164, -0.02, -10.098], [1.56, 6.161, -7.933], [1.549, 2.827, -7.353], [-3.061, 5.342, -7.359], [3.273, 3.658, -7.934], [-0.039, 5.445, -7.227], [3.135, 5.406, -7.173], [-1.486, 6.43, -8.012], [-0.193, 3.67, -8.014], [-1.569, 2.711, -5.325], [-0.014, 5.449, -5.358], [0.02, -0.026, -5.421], [1.565, 2.748, -5.429], [1.57, 6.35, -4.796], [-1.588, 6.374, -4.828], [3.159, 3.604, -4.82], [0.003, 3.634, -4.794], [1.573, 6.356, -2.846], [-1.573, 6.356, -2.846], [3.145, 3.632, -2.846], [0.0, 3.632, -2.846], [-1.573, 2.724, -2.178], [0.0, 5.448, -2.178], [0.0, 0.0, -2.178], [1.573, 2.724, -2.178], [-1.573, 2.724, -0.286], [0.0, 5.448, -0.286], [0.0, 0.0, -0.286], [1.573, 2.724, -0.286], [1.573, 6.356, 0.286], [-1.573, 6.356, 0.286], [3.145, 3.632, 0.286], [0.0, 3.632, 0.286], [1.573, 6.356, 2.252], [-1.573, 6.356, 2.252], [3.145, 3.632, 2.252], [0.0, 3.632, 2.252], [-1.573, 2.724, 2.919], [0.0, 5.448, 2.919], [0.0, 0.0, 2.919], [1.573, 2.724, 2.919], [-1.584, 2.715, 4.814], [-0.008, 5.441, 4.821], [-0.008, -0.009, 4.819], [1.561, 2.716, 4.813], [1.566, 6.345, 5.392], [-1.583, 6.351, 5.386], [3.131, 3.622, 5.382], [-0.013, 3.619, 5.385], [3.125, 3.618, 7.344], [-0.027, 3.609, 7.349], [1.549, 0.898, 7.353], [1.56, 6.33, 7.368], [-0.028, -0.012, 7.989], [-0.03, 5.422, 7.987], [-1.581, 2.692, 8.03], [1.552, 2.719, 8.024], [1.548, 8.084, 9.882], [0.006, 5.453, 9.884], [1.529, 2.714, 9.916], [3.074, 5.425, 9.946], [1.534, 6.322, 10.422], [1.534, 0.874, 10.392], [-0.048, 3.629, 10.534], [3.126, 3.579, 10.571], [1.435, 0.984, 12.326], [-0.201, 3.808, 12.649], [3.248, 3.168, 12.668], [-1.097, 2.269, 13.626], [-2.465, 4.809, 14.171], [-0.028, 6.109, 14.194], [0.768, 1.904, 14.904], [2.156, 4.96, 15.173], [3.754, 2.243, 16.38], [-0.783, 4.618, 16.434], [-0.907, 1.995, 17.39], [1.444, 3.293, 17.358], [1.527, 5.867, 18.605], [1.272, 0.846, 18.669], [-0.29, 3.553, 19.709], [3.066, 3.175, 19.712], [-0.161, 6.064, 20.876], [-2.532, 4.733, 20.867], [0.707, 1.864, 22.035], [2.115, 4.912, 21.98], [3.628, 2.262, 23.034], [-0.806, 4.511, 23.09]]}}], "notes_on_the_results": {"notes": ["in cell 1 the two interfaces together hold much more N than the semiconductor's formula gives, as the search could add and remove atoms; a real contact with less N to draw on could have another barrier", "in its cell the two crystals have mixed, so the interface isn't abrupt: the barrier there is that of the mixed layer found, and not of the contact's own crystal and face, and the interface energy includes the heat of that reaction, as far as this thin cell and short search let it go", "the search could add or remove atoms at the chemical potentials given, as if from a reservoir, and the interface energy includes what that gained; had the two crystals been their only source, with pure elements left over or the alloy's proportions shifted, the same cells would give −0.16 J/m², or less if those elements reacted in turn"]}, "run_times": ["structure search with the learned potential PET-MAD, 6 runs (70 to 168 atoms): 307 to 835 s each on 16 vCPUs (AMD EPYC).", "r²SCAN relaxation in our DFT code (98 atoms): 182 s on 16 vCPUs (Intel Xeon).", "r²SCAN single point in our DFT code (98 atoms): 563 s on 16 vCPUs (Intel Xeon)."]}